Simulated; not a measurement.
{"formula": "La3ZnN", "space_group": "Pnma", "property": "orbital make-up of the electronic states", "method": {"name": "r²SCAN+rVV10, with Löwdin's projections of the states", "program": "our DFT code", "known_error": "In our tests on 61 crystals, our DFT code and VASP agreed within 0.05 eV on a centre and 1 point on a share nine times in ten, but another choice of orbitals often changes a share by 10 to 60% of itself, and typically moves a centre by 0.1 eV, or by 0.3 for an early metal's d and 0.7 for a metal's p."}, "notes": ["Our DFT code projects the states on free atoms' orbitals, made orthogonal by Löwdin's method, and our own script averages over energy, so counts and shares are approximate.", "A shell's centre is the mean energy of the middle 80% of its filled states, over all its element's atoms, and its marks are the means around their 10% and 90% points. Its count includes its share of the bonds, so a formally empty shell has one too.", "What a shell has below the lowest energy that is counted, as in the 2s bands of N, O and F, is left out, so its count can be short.", "In our tests against measurement (in arXiv:1505.05245 and arXiv:2007.11150), r²SCAN put the d states of Zn and Cd 1.6 to 3.2 eV too high.", "Energies are from the Fermi level, and states are counted down to −12 eV, or −17 for Zn 3d. A shell may have gaps between its marks, so its centre is a mean and needn't be a level. Weight in a distant band can pull a mark far out, and the centre too.", "Densities of states are of both spins, and are converged to about 5%, except beside narrow peaks and in dips. Those at the Fermi level are averaged over about 0.1 eV, so beside a steep edge they take in its tail.", "The rest of the states lies in shells that aren't named, such as most elements' outer s, or in no orbital, as between the atoms. Most metals' empty p shells aren't projected on, so their neighbours' counts and shares take in part of that weight.", "The d shell of La is wide enough to take in part of the neighbours' states, so its weight in the filled states and at the Fermi level can be too high.", "The f shell of La is empty in the free atom, so its count is mixed in from other states, and its weight in the filled states and at the Fermi level depends much on the projection."], "values": {"filled_shells": {"La 5d": {"electrons_per_atom": 2.1, "centre_eV": -1.62, "lower_mark_eV": -4.0, "upper_mark_eV": -0.3}, "La 4f": {"electrons_per_atom": 0.2, "centre_eV": -1.89, "lower_mark_eV": -3.8, "upper_mark_eV": -0.4}, "Zn 3d": {"electrons_per_atom": 9.9, "centre_eV": -6.98, "lower_mark_eV": -7.0, "upper_mark_eV": -6.9}, "N 2p": {"electrons_per_atom": 3.9, "centre_eV": -3.06, "lower_mark_eV": -4.0, "upper_mark_eV": -2.1}}, "states_at_the_fermi_level_per_eV_per_atom": 0.39, "mean_states_per_eV_per_atom_in_ranges_from_the_fermi_level": {"−1.5 to 0 eV": 0.72, "−0.3 to 0 eV": 0.46, "0 to 0.3 eV": 0.58, "0 to 1.5 eV": 0.93}, "shares_at_the_fermi_level_percent": {"La 5d": 77, "La 4f": 6, "N 2p": 1, "the rest": 14}, "states_at_the_fermi_level_per_eV_per_atom_of_its_element": {"La 5d": 0.51, "La 4f": 0.04, "Zn 3d": 0.009, "N 2p": 0.029}}, "structure": {"cell": {"a": 7.223, "b": 10.032, "c": 7.036}, "sites": [["La", "4c", 0.0098, 0.25, 0.0902], ["La", "8d", 0.2349, 0.0434, 0.7331], ["Zn", "4c", 0.4818, 0.25, 0.9828], ["N", "4a", 0, 0, 0]], "relaxed_in": "r²SCAN+rVV10", "starting_structure": "a calculated one from the Open Quantum Materials Database"}, "ground_state": {"method": "r²SCAN+rVV10", "program": "our DFT code", "energy_above_hull_meV_per_atom": 0, "magnetic_order": "none"}, "notes_on_the_results": {"notes": ["Within 1.5 eV of the Fermi level the density of states, per eV and atom and averaged over about 0.1 eV, is highest (1.42) at the upper end of that range. Within 1.5 eV of the Fermi level it is lowest (0.36) at −0.05 eV."]}, "run_times": {"this_property": ["Our DFT code, r²SCAN+rVV10 single point with density of states (20 atoms, 100 k-points, 630-point k-mesh for the density of states): 48 s on 16 vCPUs (AMD EPYC)."]}}